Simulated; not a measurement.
{"formula": "MgHgS2", "space_group": "P3m1", "property": "point defect", "of": {"defect": "interstitial H"}, "method": {"name": "DD-RSH-CAM supercell at one k-point, with the atoms held where r²SCAN left them after a search in PBEsol, and corrected for its size", "program": "VASP 6.6.1, with our DFT code for the band gap and the permittivities, and pydefect 0.10.1 for the correction", "known_error": "Hydrogen's levels were 0.13 eV from measured ones on average in eight semiconductors."}, "notes": ["Charges from +1 to −1 were calculated, in a supercell of 48 atoms whose images lie 10.6 Å apart. There, at one mean-value k-point, away from Γ, VASP relaxed 13 defect structures with PBEsol, and then, with r²SCAN, the best at each charge that the defect held. A relaxation stops, often at its first step in the second functional, once it is predicted to gain under 4 meV more in the first or 8 meV in the second, and that gain is counted. One that runs out of steps may have up to 50 meV left. The size correction (after Kumagai and Oba) uses a static permittivity of 10.0 to 12.1 by axis.", "VASP then ran DD-RSH-CAM on four of the defect's structures and on the perfect cell, with the atoms held. Those are the states that were stable in r²SCAN or might become so, and the hybrid hasn't tested any other charge. The valence-band top is the perfect cell's highest level, moved by r²SCAN's step from its k-point to the true top, and the gap of 2.3 eV is DD-RSH-CAM's by our DFT code. These values leave out spin–orbit coupling, which narrows the ground state's gap by 0.03 eV. DD-RSH-CAM's share of exact exchange falls from 100% at short range to 18% at long range, which is the inverse of the crystal's electronic permittivity, and is half way between at 0.4 Å.", "Only its likeliest places were calculated, so a lower one may have been missed. Only the nearest neighbours are listed, so longer bonds may be left out."], "caution": "Some of these results are doubtful; see the notes after them.", "values": {"host_band_gap_eV": 2.3, "stable_charges": [1, -1], "further_charges_may_be_stable": true, "transition_levels": [{"charges": "+1/-1", "above_valence_band_eV": 2.26, "below_conduction_band_eV": 0.04}]}, "structure": {"cell": {"a": 4.108, "c": 6.66}, "sites": [["Mg", "1a", 0, 0, 0], ["Hg", "1b", "1/3", "2/3", 0.4892], ["S", "1a", 0, 0, 0.6309], ["S", "1b", "1/3", "2/3", 0.105]], "relaxed_in": "r²SCAN", "starting_structure": "a calculated one from the Open Quantum Materials Database"}, "ground_state": {"method": "r²SCAN", "program": "our DFT code", "energy_above_hull_meV_per_atom": 40, "magnetic_order": "none"}, "notes_on_the_results": {"notes": ["As the Fermi level rises through the gap, the defect's charge goes from +1 to −1. (+1/−1) lies 2.26 eV above the valence-band top and 0.04 eV below the conduction-band bottom. It takes more than one electron at once, but there the charge 0 lies 0.03 eV higher by a hydrogen-like estimate, so near that a negative U isn't shown.", "Counting from the valence-band top, the study from r²SCAN's energies, in HSE06's gap of 1.7 eV, has (+1/0) shallow, about 0.017 eV from the conduction-band bottom by a hydrogen-like model.", "At a charge of +1, it has 1 S at 1.37 Å, and one Hg atom has moved 0.9 Å away from it. At a charge of −1, it has 3 Mg at 1.98 to 2.03 Å.", "A charge of 0 came out stable in r²SCAN, and here its energy is only an estimate, so the level that skips it may be false.", "The level (+1/−1) lies so near the conduction-band bottom that the charge −1 may not be stable.", "The remaining notes are on the crystal's structure and ground state.", "Another structure of this formula, one from Alexandria in space group Pna2_1, lies 5 meV per atom below the crystal.", "Without spin–orbit coupling, a narrow gap in r²SCAN of a compound of Sb, Te, Hg or Tl can be too wide as well as too narrow."]}, "run_times": {"this_property": ["Our DFT code, r²SCAN DFPT permittivity and Born charges with their ground state (4 atoms, 288 k-points, 1,125-point k-mesh for the density and further k-points of its own for the field's response): 47 s on 4 vCPUs (AMD EPYC).", "Our DFT code, RPA@r²SCAN dielectric matrix at one q-point with its ground state (4 atoms, 9 k-points, 874 empty bands, 150 eV screening cutoff): 25 s on 4 vCPUs (Intel Xeon).", "Our DFT code, DD-RSH-CAM single point (4 atoms, 196 k-points): 34 s on 16 vCPUs (Intel Xeon).", "Our DFT code, r²SCAN single point (4 atoms, 144 k-points): 5 s on 4 vCPUs (Intel Xeon).", "Our DFT code, HSE06 single point (4 atoms, 196 k-points): 22 s on 16 vCPUs (Intel Xeon).", "Our DFT code, r²SCAN single point with band energies (4 atoms, 240 k-points, bands at 4 k-points): 5 s on 4 vCPUs (Intel Xeon).", "Our DFT code, r²SCAN DFPT Γ-point phonons, permittivity and Born charges with their ground state (4 atoms, 288 k-points, 1,125-point k-mesh for the density and further k-points of its own for the field's response): 25 s on 16 vCPUs (AMD EPYC).", "pydefect, finite-size charge corrections, 18 runs: 2 to 3 s each on 4 vCPUs, summing to 41 s.", "Its runs, timed or not, include those on the perfect crystal, and the semilocal search for the defect's structures."]}}